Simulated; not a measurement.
{"formula": "Sr3GaSb3", "space_group": "Cmce", "property": "effective masses", "method": {"name": "r²SCAN+rVV10 without spin–orbit coupling or phonons, as the bare bands' conductivity masses, averaged over each edge's carriers at 300 K", "program": "The DFT code and BoltzTraP2 26.3.1", "known_error": "In our tests against HSE06 with spin–orbit coupling, r²SCAN's mean masses were 8% off for the electrons of 12 semiconductors and 13% off for the holes of nine, which were mostly too light."}, "notes": ["A carrier's mass is the harmonic mean over directions.", "The distance to the next band is the least at one k-point, among the states within 0.1 eV of the edge.", "Spin–orbit coupling on its heavy atoms can change the masses markedly.", "The remaining notes are on the crystal's structure and ground state.", "The ground state's band edges weren't searched for again with spin–orbit coupling, so its gap with that may be too wide. The ground state's two gaps alone don't show whether spin–orbit coupling has inverted the bands.", "With spin–orbit coupling a gap in r²SCAN+rVV10 is usually too narrow, unless the bands are inverted, so it needn't be nearer the real one than the gap without."], "caution": "The crystal's structure or ground state is in some doubt; see the notes after the results.", "structure": {"cell": {"a": 20.444, "b": 6.862, "c": 13.488}, "sites": [["Sr", "8f", 0, 0.1953, 0.1432], ["Sr", "16g", 0.175, 0.202, 0.872], ["Ga", "8d", 0.4122, 0, 0], ["Sb", "8f", 0, 0.2093, 0.3915], ["Sb", "16g", 0.1612, 0.2149, 0.6237]], "relaxed_in": "r²SCAN+rVV10", "starting_structure": "a calculated one from the Alexandria database"}, "values": {"electron_mass_mₑ": 0.43, "electron_masses_by_direction_mₑ": {"along c": 0.37, "along b": 0.4, "along a": 0.56}, "electron_density_of_states_mass_mₑ": 0.41, "effective_density_of_conduction_states_at_300_K_per_cm3": 6.6e+18, "conduction_bottom_at": "Γ", "distance_to_the_next_conduction_band_eV": 0.27, "hole_mass_mₑ": 0.48, "hole_masses_by_direction_mₑ": {"along c": 0.32, "along b": 0.51, "along a": 0.82}, "hole_density_of_states_mass_mₑ": 0.58, "effective_density_of_valence_states_at_300_K_per_cm3": 1.1e+19, "valence_top_at": "Γ", "distance_to_the_next_valence_band_eV": 0.0}, "ground_state": {"method": "r²SCAN+rVV10", "program": "dft", "energy_above_hull_meV_per_atom": 5, "magnetic_order": "none"}, "notes_on_the_results": {"notes": ["The remaining notes are on the crystal's structure and ground state.", "The crystal lies 5 meV per atom above another structure of this formula, a measured one (COD 7222863) in space group P2_1/c.", "In r²SCAN+rVV10, a gap as narrow as this crystal's is often half the real one, or less."]}, "run_times": {"this_property": ["r²SCAN+rVV10 single point with band energies, 6 runs (28 atoms, 45 k-points): from 25 s (bands at 18 k-points) to 4.5 min (bands at 320 k-points) on 16 vCPUs, summing to 14 min.", "BoltzTraP2, band interpolation and Boltzmann transport (28 atoms, 8 bands, 346 irreducible k-points): 6 s on 4 vCPUs (Intel Xeon).", "Together these used 3.8 vCPU-hours."]}}